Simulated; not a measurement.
{"formula": "Th8In", "space_group": "I4/mmm", "property": "optical response and colour of a metal", "method": {"name": "r²SCAN", "program": "dft", "known_error": "In our tests on 21 metals, its reflectance near 633 nm missed the measured one by 4 percentage points in the median, but by 19 to 28 in copper, TiN and AuAl₂, and in an earlier test by 38 in VN."}, "notes": ["The spectrum is that of independent particles, without local fields or spin–orbit coupling. The free electrons' damping isn't calculated, but taken as 0.1 eV. The transitions between bands are smeared by 0.1 eV, and their lifetimes, which would smooth peaks and dips, are left out.", "A reflectance is a flat surface's at normal incidence, and the colour is that of its mirror reflection in daylight. They and ε are means over polarisations. The film is free-standing and has that mean ε, and the sunlight is AM1.5G. The sphere is far smaller than the wavelength, and a value for a range is a mean over photon energy.", "The lowest plasmon is taken as the first energy at which ε₁ rises through zero with an ε₂ under 2, or under 5 if that zero is sharp. The strongest peak of energy loss can lie far higher. Over 8 eV ε₁ often grazes zero, so the plasmon can be many eV wide, and another zero could have counted. Its energy hasn't been tested against measurement."], "values": {"unscreened_plasma_energy_of_free_electrons_eV": 4.33, "polarisation_of_plasmon_and_onset": "none, as they are those of the mean ε", "lowest_plasmon_eV": 12.13, "interband_onset_eV": null, "reflectance_percent": {"450 nm": 78, "550 nm": 77, "633 nm": 77, "650 nm": 77}, "permittivity_at_633_nm": {"ε1": -26, "ε2": 31}, "interband_ε2": {"0.5 eV": 203, "0.75 eV": 122, "1 eV": 80, "1.25 eV": 57, "1.5 eV": 47, "2 eV": 29, "3 eV": 10, "5 eV": 5.8}, "plasmonic_quality_−ε1/ε2_at_633_nm": 0.84, "colour_CIELAB": {"L*": 90, "a*": 0, "b*": -1, "C*": 1}, "sunlight_absorbed_by_an_opaque_piece_percent": 22, "daylight_through_a_10_nm_film_percent": 13, "width_of_hyperbolic_range_eV": 0.0, "absorption_of_a_small_sphere_in_water_um2_per_um3": {"400 to 700 nm": 8.1, "700 to 1350 nm": 2.1}, "mean_interband_ε2_from_800_to_2500_nm": 92}, "structure": {"cell": {"a": 10.816, "c": 4.889}, "sites": [["Th", "8h", 0.3359, 0.3359, 0], ["Th", "8i", 0.3297, 0, 0], ["In", "2a", 0, 0, 0]], "relaxed_in": "r²SCAN", "starting_structure": "a calculated one from the Alexandria database"}, "ground_state": {"method": "r²SCAN", "program": "dft", "energy_above_hull_meV_per_atom": 48, "magnetic_order": "none"}, "notes_on_the_results": {"notes": ["With the transitions between bands, the lowest plasmon lies at 12.13 eV, where the mean ε₁ rises through zero and ε₂, with the free electrons' part, is 0.63.", "The mean ε₂ of the transitions between bands is already over 1 at 0.3 eV, the lowest energy that is looked at, so no onset is given. A clear window, in which it stays under 1 just above the plasmon, is looked for only where the plasmon lies under 5 eV.", "At 633 nm, depending on the polarisation, it reflects 78% across c and 74% along c, a contrast of 4 points.", "The absorption of a small sphere of it in water has no strong, clear peak between 0.5 and 5 eV, but rises to 88 μm² per μm³ by 5 eV. The sphere's plasmon needs ε₁ near −3.5 and a small ε₂."]}, "run_times": {"this_property": ["r²SCAN single point with independent-particle optics (9 atoms, 192 k-points, 229 bands, k·p interpolation between the k-points): 2.0 min on 4 vCPUs (Intel Xeon)."]}}